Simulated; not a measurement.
{"formula": "BaMgSn", "space_group": "P6_3/mmc", "property": "effective masses", "method": {"name": "r²SCAN without spin–orbit coupling or phonons, as the bare bands' conductivity masses, averaged over each edge's carriers at 300 K", "program": "The DFT code and BoltzTraP2 26.3.1", "known_error": "Our tests don't cover masses that fail their checks, or that are from a gap under 0.1 eV."}, "notes": ["Carrier masses, by BoltzTraP2 on the DFT code's bands in r²SCAN without spin–orbit coupling, whose gap is 0.06 eV. They are averaged over the carriers in all of a band edge's valleys at 300 K, with one relaxation time. The figures in these notes are only a guide, and aren't given as values."], "caution": "Some of these results are doubtful; see the notes after them.", "structure": {"cell": {"a": 4.956, "c": 19.995}, "sites": [["Ba", "2a", 0, 0, 0], ["Ba", "2b", 0, 0, 0.25], ["Mg", "4f", "1/3", "2/3", 0.1222], ["Sn", "4f", "1/3", "2/3", 0.623]], "relaxed_in": "r²SCAN", "starting_structure": "a calculated one from the Alexandria database"}, "values": {"electron_mass_mₑ": null, "hole_mass_mₑ": null}, "ground_state": {"method": "r²SCAN", "program": "dft", "energy_above_hull_meV_per_atom": 91, "magnetic_order": "none"}, "notes_on_the_results": {"notes": ["Electrons, whose edge lies at M: 0.85 mₑ in the ab plane and 1.06 along c, with a harmonic mean of 0.91. Their density-of-states mass, with all bands and valleys, is 1.78 mₑ. At the edge's own wavevector, the next band lies 0.11 eV higher. Among the states within 0.1 eV of the edge, that vertical distance falls to zero.", "Holes, whose edge lies at Γ: 0.20 mₑ in the ab plane and 0.77 along c, with a harmonic mean of 0.27. Their density-of-states mass, with all bands and valleys, is 0.47 mₑ. Two bands meet at the edge, to within 5 meV.", "With a gap under 0.1 eV the masses are unsure, since a slight error in the levels could close it, or change a light mass greatly.", "The remaining notes are on the crystal's structure and ground state.", "The crystal lies 91 meV per atom above another structure of this formula, in space group P4/nmm.", "In r²SCAN, a gap as narrow as this crystal's is often half the real one, or less.", "Spin–orbit coupling takes the ground state's density of states at the Fermi level from 0.00 to 0.08 per eV per atom."]}, "run_times": {"this_property": ["r²SCAN single point with band energies (12 atoms, 128 k-points, bands at 24 k-points): 24 s on 4 vCPUs (Intel Xeon).", "r²SCAN single point with band energies, 5 runs (12 atoms, 128 k-points): from 16 s (bands at 76 k-points) to 31 s (bands at 320 k-points) on 16 vCPUs (Intel Xeon), summing to 2.0 min.", "BoltzTraP2, band interpolation and Boltzmann transport (12 atoms, 11 bands, 315 irreducible k-points): 26 s on 4 vCPUs (Intel Xeon).", "Together these used 35 vCPU-minutes."]}}